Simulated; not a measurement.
{"formula": "SrPd2Sn", "space_group": "Pnma", "property": "electric field gradients and quadrupole couplings", "method": {"name": "r²SCAN", "program": "our DFT code", "known_error": "In our tests on 74 crystals, 83 quadrupole couplings of various elements lay typically 10% from the measured ones, and within 25% four times in five, though small ones can be far off."}, "notes": ["The gradients are for atoms at rest. Vzz is the tensor's principal value of largest size. A coupling is the size of eQVzz/h, for the isotope's tabulated quadrupole moment Q (Stone, IAEA, INDC(NDS)-0833, 2021).", "Spin–orbit coupling is left out, which can move the gradients at and beside Sn. In our tests it moved some heavy elements' by next to nothing, and Bi's in Bi₂Se₃ by over half.", "The gradient at Pd is what is left of large parts that cancel. In our repeats of gradients over 0.3 × 10²¹ V/m² that passed our other checks, our DFT code's and VASP's sizes differed by over a quarter at 3 of 36 sites of Pd and 12 of 55 of Pt."], "caution": "Some of these results are doubtful; see the notes after them.", "structure": {"cell": {"a": 7.911, "b": 7.113, "c": 6.462}, "sites": [["Sr", "4c", 0.0188, 0.25, 0.1585], ["Pd", "8d", 0.1635, 0.0564, 0.5828], ["Sn", "4c", 0.3656, 0.25, 0.8426]], "relaxed_in": "r²SCAN", "starting_structure": "a calculated one from the Alexandria database"}, "values": {"sites": {"Sr": {"Vzz_1e21_V_per_m2": 2.77, "asymmetry": 0.53, "isotope": "87Sr", "quadrupole_coupling_size_MHz": 20.4, "highest_NQR_line_MHz": 3.32}, "Pd": {"Vzz_1e21_V_per_m2": 6.76, "asymmetry": 0.86, "Vzz_axis": "at 81° to its shortest bond (to Sn)", "isotope": "105Pd", "quadrupole_coupling_size_MHz": 108, "highest_NQR_line_MHz": 29.2}, "Sn": {"Vzz_1e21_V_per_m2": 9.97, "asymmetry": 0.48}}}, "ground_state": {"method": "r²SCAN", "program": "our DFT code", "energy_above_hull_meV_per_atom": 0, "magnetic_order": "none"}, "notes_on_the_results": {"notes": ["By Löwdin's projections, Pd's d orbitals hold 9.41 electrons, and dxy + dx²−y² − (dxz + dyz)/2 − dz² is −0.13, with z along the axis of Vzz. These counts move charge from anions to cations, so they compare only between sites with like neighbours, and to about 0.03 electron. A positive imbalance makes Vzz more positive, but uneven p orbitals, which aren't counted, often outweigh it.", "At Sr and Sn, a coarser mesh of k-points may change the gradient by up to a quarter, or by 0.04 × 10²¹ V/m² where it is small.", "Where the asymmetry is near 1, Vzz's sign and axis say little."]}, "run_times": {"this_property": ["Our DFT code, r²SCAN single point with electric field gradients, 2 runs (16 atoms): 16 s (240 k-points) and 26 s (504 k-points) on 16 vCPUs (AMD EPYC).", "Our DFT code, r²SCAN single point (16 atoms, 240 k-points): 24 s on 16 vCPUs (AMD EPYC).", "Together these used 18 vCPU-minutes."]}}